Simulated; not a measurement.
{"formula": "Li2LaNpTe4", "space_group": "P2/m", "property": "magnetic ground state among collinear orders", "method": {"name": "r²SCAN+rVV10", "program": "dft", "known_error": "On compounds of Ce, Yb and the actinides in our tests, it told rightly whether a magnet has a net moment or is an antiferromagnet in 29 of 41, and gave moments to 30 of 43 that have no magnetic order."}, "notes": ["The moments are spins alone, and a site's is that within a sphere whose radius is about 0.4 of its atom's shortest bond.", "The values with spin–orbit coupling rest on a further run, with no atom moved and the spins started along c. All the others leave it out. A small change in an actinide's spin doesn't show that the coupling matters little.", "A partly filled 5f shell has several states in r²SCAN, and a calculation can end in one that is up to 0.1 eV per atom above the lowest, with another gap and another ranking of the magnetic orders.", "The moments on neptunium are the spins alone, without the orbital moment, which opposes the spin and is usually as large or larger. The real moments on neptunium, and their order, may be quite different, or they may vanish.", "With moments on an open 5f shell, the gap in r²SCAN+rVV10 was typically one to two thirds of HSE06's in our tests, both without spin–orbit coupling, which may narrow them.", "With spin–orbit coupling a gap in r²SCAN+rVV10 is usually too narrow, so it needn't be nearer the real one than the gap without."], "caution": "Some of these results are doubtful; see the notes after them.", "values": {"magnetic_order": "antiferromagnetic", "kind_of_order_is_decided_in_this_method": true, "net_moment_μB_per_formula_unit": 0.0, "site_moments_μB": {"Np": [3.83, -3.83]}, "with_spin_orbit": {"sizes_of_spin_moments_μB": {"Np": 3.69}}, "without_it_on_the_same_k_points": {"sizes_of_spin_moments_μB": {"Np": 3.83}}, "list_of_orders": [{"order": "the ground state's order (spins opposed in all of the Np–Np pairs at 4.49 Å, none at 7.48 Å and none at 7.78 Å)", "energy_meV_per_magnetic_atom": -0.8}, {"order": "parallel spins", "energy_meV_per_magnetic_atom": 0}, {"order": "spins opposed in none of the Np–Np pairs at 4.49 Å, none at 7.48 Å and all at 7.78 Å", "energy_meV_per_magnetic_atom": 0.0}, {"order": "spins opposed in none of the Np–Np pairs at 4.49 Å, none at 7.48 Å and half at 7.78 Å", "energy_meV_per_magnetic_atom": 0.1}]}, "structure": {"cell": {"a": 7.496, "b": 4.485, "c": 7.782, "beta": 110.1}, "sites": [["Li", "1a", 0, 0, 0], ["Li", "1f", 0, 0.5, 0.5], ["La", "1e", 0.5, 0.5, 0], ["Np", "1g", 0.5, 0, 0.5], ["Te", "2m", 0.2365, 0, 0.741], ["Te", "2n", 0.2386, 0.5, 0.2506]], "relaxed_in": "r²SCAN+rVV10", "starting_structure": "a calculated one from the Alexandria database"}, "ground_state": {"method": "r²SCAN+rVV10", "program": "dft", "energy_above_hull_meV_per_atom": 16}, "notes_on_the_results": {"notes": ["By their coarse meshes of k-points, the list's energies can be several meV off.", "Spins are opposed in all of the Np–Np pairs at 4.49 Å. The spins form alternating (010) layers, 4.5 Å apart.", "This is the lowest state found from ten collinear starts. The list's distances and energies, per Np, are from rougher runs with fewer k-points, on the structure relaxed from parallel spins. With the two compared states relaxed and with the full k-points, this state lies 1.4 meV per Np below parallel spins. The list leaves out further states, from +0.2 up."]}}